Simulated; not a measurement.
{"formula": "Sr2MgAs2", "space_group": "Cmc2_1", "property": "point defect", "of": {"defect": "C on As's site", "site": ["As", "4a", 0, 0.1713, 0.7329]}, "method": {"name": "HSE06 supercell at one k-point, with the atoms held where r²SCAN+rVV10 left them after a search in PBEsol, and corrected for its size", "program": "VASP 6.6.1, with our DFT code for the band gap and the permittivities, and pydefect 0.10.1 for the correction", "known_error": "Only two deep acceptors' levels were checked, which were 0.06 and 0.13 eV deeper than measured."}, "notes": ["Charges from +1 to −1 were calculated, in a supercell of 50 atoms whose images lie 11.6 Å apart. There, at one mean-value k-point, away from Γ, VASP relaxed eleven defect structures with PBEsol, and then, with r²SCAN+rVV10, the best at each charge that the defect held. A relaxation stops, often at its first step in the second functional, once it is predicted to gain under 4 meV more in the first or 8 meV in the second, and that gain is counted. One that runs out of steps may have up to 50 meV left. The size correction (after Kumagai and Oba) uses a static permittivity of 13.5 to 14.2 by axis. Of two sites it is on the one that is lowest at a charge of −1, by 0.76 eV in PBEsol. Its other charges were started only there, and on another site its levels may differ.", "Only the nearest neighbours are listed, so longer bonds may be left out.", "The remaining notes are on the crystal's structure and ground state.", "The gap in r²SCAN+rVV10 is typically 20 to 30% too narrow, by our tests."], "values": {"host_band_gap_eV": 1.85, "stable_charges": [0, -1], "transition_levels": [{"charges": "0/-1", "above_valence_band_eV": 0.74, "below_conduction_band_eV": 1.11}]}, "structure": {"cell": {"a": 4.438, "b": 16.758, "c": 7.66}, "sites": [["Sr", "4a", 0, 0.0366, 0], ["Sr", "4a", 0, 0.2037, 0.3339], ["Mg", "4a", 0, 0.405, 0.1493], ["As", "4a", 0, 0.1713, 0.7329], ["As", "4a", 0, 0.44, 0.7966]], "relaxed_in": "r²SCAN+rVV10", "starting_structure": "a calculated one, made by putting other elements into a structure from the Materials Project or the Crystallography Open Database and relaxing it with the learned potential PET-OMat"}, "ground_state": {"method": "r²SCAN+rVV10", "program": "our DFT code", "energy_above_hull_meV_per_atom": 0, "magnetic_order": "none"}, "notes_on_the_results": {"notes": ["VASP then ran HSE06 on four of the defect's structures and on the perfect cell, with the atoms held. Those are the states that were stable in r²SCAN or might become so, and the hybrid hasn't tested any other charge. The valence-band top is the perfect cell's highest level, moved by r²SCAN's step from its k-point to the true top, and the gap of 1.8 eV is HSE06's by our DFT code.", "As the Fermi level rises through the gap, the defect's charge goes from 0 to −1. (0/−1) lies 0.74 eV above the valence-band top and 1.11 eV below the conduction-band bottom. No positive state was found to be stable in the gap (though the crossing (+1/0) lies only 0.02 eV inside the valence band).", "Counting from the valence-band top, the study from r²SCAN+rVV10's energies, in the same gap, has (0/−1) at 0.76 eV.", "At a charge of −1, it has 2 Mg at 2.26 Å and 4 Sr at 2.78 to 2.90 Å, where As had 2 Mg at 2.64 Å and 4 Sr at 3.05 to 3.15 Å. At a charge of 0, with one unpaired electron and 76% of the atoms' spin on one C, it has 2 Mg at 2.28 Å and 4 Sr at 2.72 to 3.32 Å, where As had 2 Mg at 2.64 Å and 4 Sr at 3.05 to 3.15 Å, and lies 0.4 Å off the site."]}, "run_times": {"this_property": ["Our DFT code, r²SCAN single point, 2 runs (10 atoms): 8 s (45 k-points) and 20 s (160 k-points) on 4 vCPUs (AMD EPYC).", "Our DFT code, r²SCAN single point with band energies, 3 runs (10 atoms): from 11 s (45 k-points, bands at 9 k-points) to 27 s (45 k-points, bands at 62 k-points) on 4 vCPUs (AMD EPYC), summing to 53 s.", "Our DFT code, HSE06 single point with band energies (10 atoms, 45 k-points, bands at 3 k-points): 84 s on 16 vCPUs (AMD EPYC).", "Our DFT code, r²SCAN DFPT Γ-point phonons, permittivity and Born charges with their ground state (10 atoms, 48 k-points, 324-point k-mesh for the density and further k-points of its own for the field's response): 1.7 min on 16 vCPUs (AMD EPYC).", "pydefect, finite-size charge corrections, 18 runs: 2 to 3 s each on 4 vCPUs (AMD EPYC), summing to 41 s.", "Its runs, timed or not, include those on the perfect crystal, and the semilocal search for the defect's structures."]}}